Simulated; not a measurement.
{"formula": "GaPO4", "space_group": "R-3", "property": "effective masses", "method": {"name": "r²SCAN without spin–orbit coupling or phonons, as the bare bands' conductivity masses, averaged over each edge's carriers at 300 K", "program": "The DFT code and BoltzTraP2 26.3.1", "known_error": "We have no test on bands as narrow as its holes', whose masses depend strongly on the functional, and whose real carriers often hop as small polarons, while in our tests the electrons' masses of 12 semiconductors were 8% off HSE06's."}, "notes": ["A carrier's mass is the harmonic mean over directions.", "The distance to the next band is the least at one k-point, among the states within 0.1 eV of the edge.", "A density-of-states mass gives the effective density of states at 300 K, and can lie under the conductivity mass where a band isn't parabolic.", "Values are capped at 50 mₑ. A heavier mass is only rough, and the interpolation's noise can make it far too light.", "The remaining notes are on the crystal's structure and ground state.", "The gap in r²SCAN is typically 20 to 30% too narrow, by our tests."], "caution": "Some of these results are doubtful; see the notes after them.", "values": {"electron_mass_mₑ": 0.66, "electron_masses_by_direction_mₑ": {"in the ab plane": 0.67, "along c": 0.63}, "electron_density_of_states_mass_mₑ": 0.64, "effective_density_of_conduction_states_at_300_K_per_cm3": 1.3e+19, "conduction_bottom_at": "Γ", "distance_to_the_next_conduction_band_eV": 1.38, "hole_mass_mₑ": 50, "hole_masses_by_direction_mₑ": {"in the ab plane": "over 50", "along c": 48}, "hole_density_of_states_mass_mₑ": 17, "effective_density_of_valence_states_at_300_K_per_cm3": 1.8e+21, "valence_top_at": "Γ", "distance_to_the_next_valence_band_eV": 0.0}, "structure": {"cell": {"a": 13.738, "c": 15.501}, "sites": [["Ga", "18f", 0.0057, 0.2286, 0.405], ["P", "18f", 0.0044, 0.2286, 0.6032], ["O", "18f", 0.0049, 0.2779, 0.514], ["O", "18f", 0.0156, 0.6307, 0.9975], ["O", "18f", 0.0713, 0.9001, 0.3987], ["O", "18f", 0.0768, 0.5331, 0.296]], "relaxed_in": "r²SCAN", "starting_structure": "a calculated one from the Materials Cloud three-dimensional crystals database, as copied in the data set Massive Atomic Diversity"}, "ground_state": {"method": "r²SCAN", "program": "dft", "energy_above_hull_meV_per_atom": 41, "magnetic_order": "none"}, "notes_on_the_results": {"notes": ["Holes, whose edge lies at Γ: 51 mₑ in the ab plane and 48.2 along c, with a harmonic mean of 49.8. Their density-of-states mass, with all bands and valleys, is 17.1 mₑ. At the edge's own wavevector, the next band lies 0.03 eV lower. Among the states within 0.1 eV of the edge, that vertical distance falls to zero.", "A check of the slopes at some points suggests that the interpolation makes the holes about 8% too heavy.", "The remaining notes are on the crystal's structure and ground state.", "The crystal lies 41 meV per atom above another structure of this formula, a measured one (COD 1518035) in space group P3_121."]}, "run_times": {"this_property": ["r²SCAN single point with band energies, 5 runs (36 atoms, 3×3×3 k-mesh): from 17 s (bands at 15 k-points) to 78 s (bands at 320 k-points) on 16 vCPUs (AMD EPYC), summing to 4.1 min.", "BoltzTraP2, band interpolation and Boltzmann transport (36 atoms, 13 bands, 169 irreducible k-points): 5 s on 4 vCPUs (AMD EPYC).", "Together these used 66 vCPU-minutes."]}}